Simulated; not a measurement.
{"formula": "CrFeNi2", "space_group": "I-4m2", "property": "optical response and colour of a metal", "method": {"name": "r²SCAN", "program": "dft", "known_error": "In our tests on 21 metals, its reflectance near 633 nm missed the measured one by 4 percentage points in the median, but by 19 to 28 in copper, TiN and AuAl₂, and in an earlier test by 38 in VN."}, "notes": ["The spectrum is that of independent particles, without local fields or spin–orbit coupling. The free electrons' damping isn't calculated, but taken as 0.1 eV. The transitions between bands are smeared by 0.1 eV, and their lifetimes, which would smooth peaks and dips, are left out.", "A reflectance is a flat surface's at normal incidence, and the colour is that of its mirror reflection in daylight. They and ε are means over polarisations. The film is free-standing and has that mean ε, and the sunlight is AM1.5G. The sphere is far smaller than the wavelength, and a value for a range is a mean over photon energy.", "These are the figures of the magnetic order that is given, and can change much with that order. The plasma energy and colour can be far off if the moments are false.", "The lowest plasmon is taken as the first energy at which ε₁ rises through zero with an ε₂ under 2, or under 5 if that zero is sharp. The strongest peak of energy loss can lie far higher. Over 8 eV ε₁ often grazes zero, so the plasmon can be many eV wide, and another zero could have counted. Its energy hasn't been tested against measurement.", "The remaining notes are on the crystal's structure and ground state.", "r²SCAN puts the magnetic metals Cr, Fe and Co too low in energy beside many of their compounds, so one that has been made can seem unstable, most of all where that element is among its competing phases.", "r²SCAN can give a metal moments that are too large, or that the real one lacks, and can choose the wrong order."], "values": {"unscreened_plasma_energy_of_free_electrons_eV": 4.12, "least_unscreened_plasma_energy_over_polarisations_eV": 3.76, "polarisation_of_plasmon_and_onset": "along c", "lowest_plasmon_eV": 11.69, "interband_onset_eV": null, "reflectance_percent": {"450 nm": 63, "550 nm": 64, "633 nm": 64, "650 nm": 64}, "permittivity_at_633_nm": {"ε1": -2.6, "ε2": 37}, "interband_ε2": {"0.5 eV": 45, "0.75 eV": 32, "1 eV": 33, "1.25 eV": 40, "1.5 eV": 46, "2 eV": 36, "3 eV": 22, "5 eV": 6.1}, "plasmonic_quality_−ε1/ε2_at_633_nm": 0.07, "colour_CIELAB": {"L*": 84, "a*": -1, "b*": 1, "C*": 1}, "sunlight_absorbed_by_an_opaque_piece_percent": 37, "daylight_through_a_10_nm_film_percent": 12, "width_of_hyperbolic_range_eV": 0.0, "absorption_of_a_small_sphere_in_water_um2_per_um3": {"400 to 700 nm": 9.3, "700 to 1350 nm": 2.9}, "mean_interband_ε2_from_800_to_2500_nm": 38}, "structure": {"cell": {"a": 3.562, "c": 7.207}, "sites": [["Cr", "2a", 0, 0, 0], ["Fe", "2c", 0, 0.5, 0.25], ["Ni", "2b", 0, 0, 0.5], ["Ni", "2d", 0, 0.5, 0.75]], "relaxed_in": "r²SCAN", "starting_structure": "a calculated one from the Alexandria database"}, "ground_state": {"method": "r²SCAN", "program": "dft", "energy_above_hull_meV_per_atom": 103, "magnetic_order": "ferrimagnetic"}, "notes_on_the_results": {"notes": ["The free electrons' plasma energy is 4.12 eV (3.8 across c and 4.8 along c). The plasmon is given for light polarised along c, where the crystal conducts best. That polarisation's ε₁ first rises through zero at 0.85 eV, but with an ε₂ of 34 that is too damped to count as a plasmon. The lowest zero that is sharp, or has little loss, is the plasmon at 11.69 eV.", "Up to 8 eV, the mean ε₂ of the transitions between bands has local peaks of 46 at 1.5 eV and 5.6 at 6.7 eV. For light polarised along c, the ε₂ of the transitions between bands is already over 1 at 0.3 eV, the lowest energy that is looked at, so no onset is given. A clear window, in which it stays under 1 just above the plasmon, is looked for only where the plasmon lies under 5 eV.", "At 633 nm, depending on the polarisation, it reflects 66% across c and 61% along c, a contrast of 5 points.", "The absorption of a small sphere of it in water has no strong, clear peak between 0.5 and 5 eV, but rises to 86 μm² per μm³ by 5 eV. The sphere's plasmon needs ε₁ near −3.5 and a small ε₂.", "From 1.53 eV to 1.89 eV, ε₁ is negative for one polarisation and positive for another, and that is the widest of several such stretches. But to count as hyperbolic it has to be larger in size than ε₂ in both, and no such range is 0.05 eV wide. Within that stretch it comes nearest at 1.72 eV, where ε is 9.6 + 45i across c and −6.7 + 35i along c."]}, "run_times": {"this_property": ["r²SCAN single point with independent-particle optics (4 atoms, 4,800 k-points, 70 bands, k·p interpolation between the k-points, spin-polarised): 4.8 min on 4 vCPUs (Intel Xeon)."]}}